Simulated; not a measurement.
{"formula": "PtS", "space_group": "P4_2/mmc", "property": "relaxed structure and ground state", "method": {"name": "BEEF-vdW", "program": "VASP 6.6.1", "in_general": "The crystal is relaxed with density functional theory in VASP, a plane-wave PAW code, using BEEF-vdW, a nonlocal van der Waals functional that was trained on molecules, solids and surfaces, with spin. DFT starts from a learned potential's guess (PET-MAD or PET-OMat) where that lies near the starting structure, and from the starting structure too where the guess goes far. A few collinear magnetic orders are tried wherever a moment survives, and the relaxation keeps the starting symmetry unless such an order lowers it. All this is at 0 K, for perfectly ordered crystals, without zero-point energy, spin–orbit coupling or a Hubbard U. VASP gives the energies, forces and stresses, and our own optimiser moves the atoms and the cell, with the stress corrected for the finite cutoff."}, "values": {"volume_Å3_per_atom": 19.34, "density_g_per_cm3": 9.75, "formation_energy_eV_per_atom": -0.407, "band_gap_eV": 0.35, "least_direct_gap_eV": 0.35, "magnetic_order": "none"}, "structure": {"cell": {"a": 3.543, "c": 6.164}, "sites": [["Pt", "2c", 0, 0.5, 0], ["S", "2e", 0, 0, 0.25]], "relaxed_in": "BEEF-vdW", "starting_structure": "a measured one from the Crystallography Open Database", "before_relaxation": {"space_group": "P4_2/mmc", "cell": {"a": 3.47, "c": 6.1}, "sites": [["Pt", "2c", 0, 0.5, 0], ["S", "2e", 0, 0, 0.25]]}}, "measured": ["Measured at an unlisted temperature: a = 3.470 Å and c = 6.100 Å (Bannister, Mineralogical Magazine and Journal of the Mineralogical Society, 1932; COD 1011334). Cells that old were often given in kX units, and so may be 0.2% too short. The relaxed volume is 5.3% larger."], "notes_on_the_results": {"notes": ["Relaxed PtS: space group P4_2/mmc, 4 atoms in the primitive cell, 19.34 Å³ per atom, 9.75 g/cm³", "Neighbours: Pt has 4 S at 2.35 Å [PtS₄ square, angles 82 to 98°]. S has 4 Pt at 2.35 Å. The shortest Pt–Pt distance is 3.54 Å.", "Formation energy: −0.407 eV per atom, from fcc Pt (space group Fm-3m, ferromagnetic in BEEF-vdW, unlike the real metal) and orthorhombic S₈ (space group Fddd).", "Magnetism: no moments survive from a start with parallel spins.", "Band gap (BEEF-vdW): 0.35 eV, direct, at M."]}, "run_times": {"this_calculation": ["VASP, BEEF-vdW single point, 3 runs (4 atoms): from 23 s (294 k-points) to 30 s (288 k-points) on 16 vCPUs (AMD EPYC), summing to 77 s.", "The learned potential PET-OMat, finite-difference Hessian to precondition DFT's relaxation, 2 runs (4 atoms): 7 to 11 s each on 4 vCPUs (AMD EPYC).", "VASP, BEEF-vdW relaxation, 2 runs (4 atoms, 3 steps): 39 s (128 k-points) and 46 s (294 k-points) on 16 vCPUs (Intel Xeon).", "VASP, BEEF-vdW single point with band energies (4 atoms, 294 k-points, bands at 165 k-points): 57 s on 16 vCPUs (AMD EPYC).", "Together these used 60 vCPU-minutes."]}}